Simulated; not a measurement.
{"formula": "Mg30SnVO32", "space_group": "P4/mmm", "property": "band gap", "method": {"name": "HSE06, without phonons or spin–orbit coupling, but for the values that name the coupling", "program": "dft", "known_error": "In our tests on seven magnetic oxides of Ti or V, HSE06's gap was 0.9 to 2.2 eV wider than the measured one."}, "notes": ["Whether the gap is direct is left open, since the calculated cell is nearly 32 copies of a smaller one, whose bands it folds together.", "Excitations within a partly filled d shell can absorb light far below this gap.", "That is with the moments along c, and is only an estimate, since a magnet's band edges may be other states in the two methods.", "The remaining notes are on the crystal's structure and ground state.", "r²SCAN+U can choose the wrong magnetic order, or give one to a crystal that really has none."], "caution": "The crystal's structure or ground state is in some doubt; see the notes after the results.", "values": {"band_gap_eV": 2.96, "gap_type": null, "least_direct_gap_eV": null, "band_gap_with_spin_orbit_eV": 2.96, "sizes_of_the_largest_moments_within_atomic_spheres_μB": {"V": 2.23}}, "structure": {"cell": {"a": 8.505, "c": 8.501}, "sites": [["Mg", "1a", 0, 0, 0], ["Mg", "1c", 0.5, 0.5, 0], ["Mg", "2e", 0, 0.5, 0.5], ["Mg", "2f", 0, 0.5, 0], ["Mg", "4j", 0.2505, 0.2505, 0], ["Mg", "4k", 0.2539, 0.2539, 0.5], ["Mg", "8s", 0.2544, 0, 0.2456], ["Mg", "8t", 0.25, 0.5, 0.2491], ["Sn", "1b", 0, 0, 0.5], ["V", "1d", 0.5, 0.5, 0.5], ["O", "2g", 0, 0, 0.2293], ["O", "2h", 0.5, 0.5, 0.2453], ["O", "4i", 0, 0.5, 0.246], ["O", "4l", 0.2533, 0, 0], ["O", "4m", 0.2703, 0, 0.5], ["O", "4n", 0.2507, 0.5, 0], ["O", "4o", 0.2484, 0.5, 0.5], ["O", "8r", 0.2499, 0.2499, 0.2504]], "relaxed_in": "r²SCAN+U (U = 1 eV on V)", "starting_structure": "a calculated one from the Materials Project"}, "ground_state": {"method": "r²SCAN+U", "program": "dft", "energy_above_hull_meV_per_atom": 76, "band_gap_eV": 2.39, "band_gap_with_spin_orbit_eV": 2.39, "magnetic_order": "ferromagnetic", "kind_of_order_is_decided_in_this_method": false}, "notes_on_the_results": {"notes": ["Spin–orbit coupling doesn't change the gap in r²SCAN+U on this structure, and so is taken not to change HSE06's.", "The remaining notes are on the crystal's structure and ground state.", "The magnetic order is undecided, since the lowest states are too close to rank with confidence. The spins lie 8.5 Å or more apart and hardly couple, so they would be paramagnetic at all but the lowest temperatures.", "The gap depends on the order: in r²SCAN+U and on the same k-points, another state, with opposed spins and no net moment, has a gap that is 0.07 eV wider."]}, "run_times": {"this_property": ["HSE06 single point with band energies (64 atoms, 8 k-points, bands at 2 k-points, spin-polarised): 73 s on 32 vCPUs (Intel Xeon)."]}}